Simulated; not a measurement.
{"formula": "Pd2Ag", "space_group": "C2/m", "property": "electric field gradients and quadrupole couplings", "method": {"name": "r²SCAN", "program": "our DFT code", "known_error": "In our tests on 74 crystals, 83 quadrupole couplings of various elements lay typically 10% from the measured ones, and within 25% four times in five, though small ones can be far off."}, "notes": ["The gradients are for atoms at rest. Vzz is the tensor's principal value of largest size. A coupling is the size of eQVzz/h, for the isotope's tabulated quadrupole moment Q (Stone, IAEA, INDC(NDS)-0833, 2021). A site's number counts its element's sites in the structure's order."], "caution": "Some of these results are doubtful; see the notes after them.", "structure": {"cell": {"a": 10.473, "b": 2.77, "c": 6.727, "beta": 105.3}, "sites": [["Pd", "4i", 0.1398, 0, 0.0236], ["Pd", "4i", 0.1998, 0, 0.6433], ["Ag", "4i", 0.4719, 0, 0.693]], "relaxed_in": "r²SCAN", "starting_structure": "a calculated one from the Alexandria database"}, "values": {"sites": {"Pd1": {"Vzz_1e21_V_per_m2": 2.64, "asymmetry": 0.48, "Vzz_axis": "along b (towards a neighbouring Pd)", "isotope": "105Pd", "quadrupole_coupling_size_MHz": 42.1, "highest_NQR_line_MHz": 12.1}, "Pd2": {"Vzz_1e21_V_per_m2": -3.21, "asymmetry": 0.78, "Vzz_axis": "at 90° to its shortest bond (to Pd)", "isotope": "105Pd", "quadrupole_coupling_size_MHz": 51.3, "highest_NQR_line_MHz": 14.0}, "Ag": {"Vzz_1e21_V_per_m2": -1.54, "asymmetry": 0.6}}}, "ground_state": {"method": "r²SCAN", "program": "our DFT code", "energy_above_hull_meV_per_atom": 30, "magnetic_order": "none"}, "notes_on_the_results": {"notes": ["At Pd1, a coarser mesh of k-points changes the gradient by 6%.", "By Löwdin's projections, Pd1's d orbitals hold 9.40 electrons, and dxy + dx²−y² − (dxz + dyz)/2 − dz² is +0.08, with z along the axis of Vzz; Pd2's d orbitals hold 9.42 electrons, and dxy + dx²−y² − (dxz + dyz)/2 − dz² is −0.11, with z along the axis of Vzz. These counts move charge from anions to cations, so they compare only between sites with like neighbours, and to about 0.03 electron. A positive imbalance makes Vzz more positive, but uneven p orbitals, which aren't counted, often outweigh it.", "The gradient at Pd1 and Pd2 is what is left of large parts that cancel. In our repeats of gradients over 0.3 × 10²¹ V/m² that passed our other checks, our DFT code's and VASP's sizes differed by over a quarter at 3 of 36 sites of Pd and 12 of 55 of Pt.", "At Ag, a coarser mesh of k-points may change the gradient by up to a quarter, or by 0.04 × 10²¹ V/m² where it is small.", "The remaining notes are on the crystal's structure and ground state.", "Another structure of this formula, one from Alexandria in space group I4/mmm, lies 18 meV per atom below the crystal."]}, "run_times": {"this_property": ["Our DFT code, r²SCAN single point with electric field gradients, 2 runs (6 atoms): 16 s (2,304 k-points) and 21 s (4,500 k-points) on 16 vCPUs (AMD EPYC).", "Our DFT code, r²SCAN single point (6 atoms, 972 k-points): 58 s on 4 vCPUs (Intel Xeon).", "Together these used 14 vCPU-minutes."]}}